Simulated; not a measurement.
{"formula": "CeNi2Al3", "space_group": "P6/mmm", "property": "sound speeds, the Debye temperature, and rough estimates of the thermal conductivity", "method": {"name": "Christoffel's equation for sound, starting from the crystal as relaxed in r²SCAN+D4", "program": "dft", "run_in": "r²SCAN+D4", "by_quantity": ["Debye temperature, longitudinal speed of sound, transverse speed of sound: r²SCAN+D4, from the elastic constants"], "in_general": "The elastic constants, from strained cells in the ground state's own method, give the speeds and the Debye temperature. Cahill's model gives the conductivity of a glass, and Slack's formula a rough one for the crystal, with no scattering calculated and the anharmonicity guessed from Poisson's ratio. In our test on 51 measured crystals, with r²SCAN's elastic constants, Slack's was typically off by a factor of 2.6, either way. The ground state's own program gives the stresses. Our own scripts fit the elastic constants to them, and apply the published formulas."}, "structure": {"cell": {"a": 5.247, "c": 4.012}, "sites": [["Ce", "1a", 0, 0, 0], ["Ni", "2c", "1/3", "2/3", 0], ["Al", "3g", 0.5, 0, 0.5]], "relaxed_in": "r²SCAN+D4", "starting_structure": "a calculated one from the Materials Project"}, "values": {"longitudinal_sound_speed_of_a_polycrystal_in_km/s": 6.16, "shear_sound_speed_of_a_polycrystal_in_km/s": 3.68, "Debye_mean_of_the_sound_speeds_in_km/s": 4.07, "highest_sound_speed_in_any_direction_in_km/s": 6.39, "lowest_sound_speed_in_any_direction_in_km/s": 3.52, "acoustic_impedance_of_a_polycrystal_in_MRayl": 36.2, "Debye_temperature_from_the_elastic_constants_in_K": 481, "least_lattice_thermal_conductivity_at_300_K_by_Cahill's_model_in_W/(m_K)": 1.02, "lattice_thermal_conductivity_at_300_K_by_Slack's_formula_in_W/(m_K)": null}, "notes_on_the_results": {"notes": ["Sound, from the elastic constants by the DFT code's r²SCAN+D4: in a polycrystal 6.16 km/s lengthwise and 3.68 in shear, from a bulk modulus of 117 GPa, a shear modulus of 79.7 GPa and a density of 5.87 g/cm³. Its acoustic impedance is 36.2 MRayl.", "The three waves' speeds in km/s are 5.92, 3.91 and 3.52 along a; 6.34, 3.91 and 3.91 along c. Over all directions they range from 3.52 to 6.39.", "Debye temperature: 481 K, from a mean speed of 4.07 km/s, which is over the single crystal's directions and weights the slowest waves most.", "Cahill's model gives 1.02 W/(m K) at 300 K for the conductivity that its lattice would have as a glass, which is roughly the least that it could have.", "In r²SCAN+D4 it is a metal, whose electrons carry and scatter heat, so Slack's estimate is left out.", "A scan of these strained cells with the program dftd4 found no sharp step in D4."]}, "run_times": {"this_calculation": ["r²SCAN+D4 relaxation in a fixed cell for the elastic constants, 7 runs (12 atoms, 1,768 k-points, spin-polarised): from 95 s (1 step) to 13 min (3 steps) on 16 vCPUs, summing to 28 min.", "dftd4, D4 dispersion coefficients under strain (12 atoms): 1 s on 4 vCPUs (Intel Xeon).", "Together these used 7.6 vCPU-hours."]}}